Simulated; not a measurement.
{"formula": "CuFeIO6", "space_group": "Pc", "property": "orbital make-up of the electronic states", "method": {"name": "r²SCAN, with Löwdin's projections of the states", "program": "our DFT code", "known_error": "In our tests on 61 crystals, our DFT code and VASP agreed within 0.05 eV on a centre and 1 point on a share nine times in ten, but another choice of orbitals often changes a share by 10 to 60% of itself, and typically moves a centre by 0.1 eV, or by 0.3 for an early metal's d and 0.7 for a metal's p."}, "notes": ["Our DFT code projects the states on free atoms' orbitals, made orthogonal by Löwdin's method, and our own script averages over energy, so counts and shares are approximate.", "A shell's centre is the mean energy of the middle 80% of its filled states, over all its element's atoms, and its marks are the means around their 10% and 90% points. Its count includes its share of the bonds, so a formally empty shell has one too.", "What a shell has below the lowest energy that is counted, as in the 2s bands of N, O and F, is left out, so its count can be short.", "Energies are from the valence-band top, and states are counted down to −12 eV. A shell may have gaps between its marks, so its centre is a mean and needn't be a level. Weight in a distant band can pull a mark far out, and the centre too.", "The shares of the highest filled and the lowest empty state are means over any states that are degenerate with them. Those within 0.3 eV can differ, since a flatter band nearby can outweigh that state.", "The rest of the states lies in shells that aren't named, such as most elements' outer s, or in no orbital, as between the atoms. Most metals' empty p shells aren't projected on, so their neighbours' counts and shares take in part of that weight.", "These states are calculated without spin–orbit coupling, which would split I 5p.", "The remaining notes are on the crystal's structure and ground state.", "r²SCAN can choose the wrong magnetic order, or give one to a crystal that really has none."], "caution": "The crystal's structure or ground state is in some doubt; see the notes after the results.", "values": {"filled_shells": {"Cu 3d": {"electrons_per_atom": 9.2, "centre_eV": -2.49, "lower_mark_eV": -5.0, "upper_mark_eV": -0.7}, "Fe 3d": {"electrons_per_atom": 5.7, "centre_eV": -4.8, "lower_mark_eV": -6.8, "upper_mark_eV": -1.7}, "I 5p": {"electrons_per_atom": 1.5, "centre_eV": -7.74, "lower_mark_eV": -8.5, "upper_mark_eV": -4.3}, "O 2p": {"electrons_per_atom": 4.9, "centre_eV": -3.91, "lower_mark_eV": -7.4, "upper_mark_eV": -1.4}}, "shares_within_0.3_eV_of_the_valence_band_top_percent": {"Cu 3d": 55, "O 2p": 35, "Fe 3d": 5, "I 5p": 1, "the rest": 4}, "shares_within_0.3_eV_of_the_conduction_band_bottom_percent": {"Cu 3d": 36, "Fe 3d": 33, "O 2p": 23, "I 5p": 1, "the rest": 7}, "shares_of_the_highest_filled_state_percent": {"Cu 3d": 48, "O 2p": 40, "Fe 3d": 9, "the rest": 3}, "shares_of_the_lowest_empty_state_percent": {"Cu 3d": 42, "O 2p": 25, "Fe 3d": 23, "I 5p": 1, "the rest": 9}}, "structure": {"cell": {"a": 4.628, "b": 4.621, "c": 10.051, "beta": 115.57}, "sites": [["Cu", "2a", 0, 0.2395, 0], ["Fe", "2a", 0.3345, 0.265, 0.3287], ["I", "2a", 0.6729, 0.2383, 0.666], ["O", "2a", 0.0213, 0.4251, 0.8263], ["O", "2a", 0.3331, 0.0559, 0.506], ["O", "2a", 0.3922, 0.4795, 0.1738], ["O", "2a", 0.6296, 0.0315, 0.8158], ["O", "2a", 0.7087, 0.4381, 0.5085], ["O", "2a", 0.9711, 0.0532, 0.1666]], "relaxed_in": "r²SCAN", "starting_structure": "a calculated one from the Alexandria database"}, "ground_state": {"method": "r²SCAN", "program": "our DFT code", "energy_above_hull_meV_per_atom": 19, "magnetic_order": "antiferromagnetic"}, "notes_on_the_results": {"notes": ["The remaining notes are on the crystal's structure and ground state.", "The crystal's relaxation began in space group P4_2nm with 18 atoms in the primitive cell, and didn't keep that symmetry.", "Against the structure on which the magnetic orders were first compared, the lowest one's relaxation strains the crystal by up to 2.2% and shifts atoms by up to 0.15 Å.", "Without a U, the gap in r²SCAN of a compound with moments on an open d shell can be several times too narrow."]}, "run_times": {"this_property": ["Our DFT code, r²SCAN single point with density of states (36 atoms, 112 k-points, 432-point k-mesh for the density of states, spin-polarised): 15 min on 16 vCPUs (Intel Xeon)."]}}